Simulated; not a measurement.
{"material": "amorphous Sn₁₅As₁₃Ge₇Se₆₅", "family": "selector and phase-change alloys", "design": {"base": "Se", "second": "Sn", "second_percent": 15, "third": "Ge", "third_percent": 7, "fourth": "As", "fourth_percent": 13}, "nominal_atomic_percent": {"As": 13.0, "Ge": 7.0, "Se": 65.0, "Sn": 15.0}, "method": "One cell of this glass, which learned potentials quenched from the melt and DFT then relaxed. One cell's values scatter about the glass's. The melts were cooled under a load, which was chosen to bring six trial glasses near their measured densities. So fast a quench leaves more disorder than a real glass has, and the composition may really crystallise or unmix. VASP then calculated the cells in r²SCAN+rVV10 at one k-point, without spin. A cell counts as relaxed if no force is over 0.15 eV/Å. A learned potential proposes how the ions follow a strain or a field, and directions in which it slides are pinned. That can leave one cell's modulus a fifth too high. The moduli are Voigt's averages, an upper bound. Neighbours are counted within 0.4 Å of the sum of their covalent radii but not across four-membered rings, and their means are over the atoms. The mean bond length averages each kind of bond's median. The formation energy is from the elements' crystals and molecules, whose runs had their own cutoff and k-meshes, with no correction. The electrons' responses are plain r²SCAN's. The spectrum is of independent electrons on a finer mesh, with the empty bands raised by HSE06's shift. Tauc's line is fitted where α is 100,000 to 400,000 per cm. The index is at 1550 nm, from that spectrum alone. The index leaves out the defects' absorption, below the Tauc gap or under 0.25 eV in r²SCAN. A nearly gapless cell's index can be a fifth from the others'.", "check_against_measurements": {"summary": "Against measurements on chalcogenide films and glasses, this method's mean error, and its root-mean-square error in a change, were: density 3% low and 4% (32 cases, and 1 with no value); Young's modulus 14% low and 20% (32 cases); index 7% high and 11% (18 cases); dielectric constant κ 4% high and 24% (8 cases, and 2 with no value); Tauc gap 22% low and 29% (27 cases). Over amorphous materials of all sorts, they were 1% high and 2% for 50 bond lengths, and 1% high and 13% for 53 coordination numbers. Between like materials the Tauc gap did no better than predicting no change. There were too few cases to judge dielectric constant κ. No formation energy or thermal conductivity was compared.", "properties": {"density": {"bar": "met", "least_change_taken_as_resolved": "10%"}, "Young's modulus": {"bar": "missed, with an error in a change of 20%, against a bar of 13% and 44% for predicting no change", "least_change_taken_as_resolved": "22%"}, "refractive index": {"bar": "missed, with an error in a change of 11%, against a bar of 3.5% and 22% for predicting no change", "least_change_taken_as_resolved": "13%"}, "mean bond length": {"bar": "missed, with an error in a change of 2.7% among films, against a bar of 2% and 22% for predicting no change", "least_change_taken_as_resolved": "4%"}, "mean coordination number": {"bar": "missed, with an error in a change of 13% (15% among films), against a bar of 10% and 69% for predicting no change", "least_change_taken_as_resolved": "17%"}}, "failed": {"Tauc gap, between like materials": "an error in a change of 29%, against a bar of 9% and 24% for predicting no change"}}, "atoms_in_the_cell": {"As": 14, "Ge": 7, "Se": 66, "Sn": 15}, "density_g_per_cm3": 4.614, "youngs_modulus_gpa": 16.772, "mean_coordination": 2.549, "mean_bond_length_angstrom": 2.478, "formation_energy_ev_per_atom": -0.181, "static_dielectric_constant": 11.612, "refractive_index": 2.779, "tauc_gap_ev": 1.22, "bulk_modulus_gpa": 14.583, "shear_modulus_gpa": 6.41, "electronic_dielectric_constant": 7.566, "hse06_gap_between_levels_at_gamma_ev": 1.186, "failures": [], "structure_from_the_learned_potential": {"cubic_cell_side_angstrom": 14.451, "positions_angstrom": {"As": [[5.984, 5.192, 0.618], [2.111, 9.308, 9.495], [1.952, 2.085, 8.043], [2.484, 5.937, 14.154], [9.516, 4.495, 3.906], [7.697, 9.246, 9.032], [7.035, 9.458, 2.922], [4.855, 0.201, 14.254], [0.846, 5.993, 3.19], [12.46, 8.588, 13.918], [3.234, 0.256, 11.071], [7.114, 0.993, 9.868], [12.255, 11.367, 11.879], [1.036, 11.399, 1.171]], "Ge": [[6.945, 11.662, 14.439], [12.647, 8.523, 9.794], [11.232, 13.397, 6.261], [11.245, 2.928, 6.488], [4.973, 13.9, 5.006], [14.229, 2.099, 10.374], [14.303, 3.436, 4.941]], "Se": [[2.0, 7.152, 8.428], [7.616, 7.308, 10.499], [13.087, 11.733, 1.007], [10.84, 9.746, 10.765], [4.561, 12.624, 10.869], [8.507, 10.805, 1.561], [8.783, 7.996, 7.311], [0.338, 1.217, 12.476], [0.074, 12.064, 4.867], [3.802, 8.706, 12.519], [12.691, 7.826, 1.716], [12.157, 4.429, 13.818], [7.486, 10.733, 4.917], [7.01, 7.439, 0.301], [7.215, 14.008, 14.12], [10.799, 2.484, 4.197], [7.365, 10.746, 12.28], [7.111, 13.887, 3.989], [4.726, 1.653, 12.367], [4.538, 5.21, 13.123], [12.363, 6.229, 10.254], [1.331, 5.895, 12.075], [14.407, 7.6, 4.815], [9.935, 4.736, 7.29], [4.439, 5.59, 2.42], [13.578, 1.295, 1.591], [8.933, 1.733, 1.167], [4.122, 1.666, 5.184], [9.699, 12.004, 7.474], [0.409, 0.413, 8.846], [8.179, 3.023, 10.612], [11.063, 9.549, 4.162], [5.937, 5.558, 8.155], [5.375, 9.02, 8.369], [4.673, 11.367, 0.747], [12.593, 13.003, 10.128], [12.744, 8.561, 7.458], [10.922, 13.619, 3.945], [3.308, 12.815, 3.709], [8.783, 13.798, 10.32], [8.485, 7.573, 3.389], [4.014, 1.224, 9.025], [1.282, 3.768, 9.66], [13.303, 4.012, 6.99], [4.313, 4.925, 6.582], [1.16, 9.025, 0.974], [13.232, 12.199, 6.838], [13.261, 4.677, 3.185], [11.236, 14.364, 13.54], [9.488, 4.257, 1.515], [10.164, 7.957, 13.591], [3.864, 8.963, 4.656], [7.305, 3.651, 4.5], [0.073, 9.525, 10.846], [4.805, 2.004, 1.432], [4.957, 12.817, 7.112], [7.248, 1.371, 7.427], [1.225, 12.12, 13.277], [10.333, 12.249, 13.15], [11.017, 0.864, 7.638], [14.434, 1.069, 5.063], [1.73, 10.667, 7.544], [11.916, 2.711, 10.356], [1.255, 0.365, 1.376], [1.848, 3.929, 0.84], [1.99, 4.369, 4.6]], "Sn": [[3.814, 8.518, 1.107], [6.399, 8.396, 12.47], [7.745, 3.725, 8.171], [13.298, 6.4, 12.628], [14.179, 2.997, 14.201], [5.329, 10.433, 6.247], [10.606, 9.752, 6.691], [10.262, 6.875, 1.469], [6.992, 1.673, 2.751], [2.188, 0.68, 3.785], [11.025, 0.391, 11.021], [12.437, 11.595, 3.48], [1.854, 8.473, 6.234], [5.846, 6.186, 4.736], [3.589, 11.298, 12.807]]}}, "structure_relaxed_by_dft": {"cubic_cell_side_angstrom": 14.545, "positions_angstrom": {"As": [[6.045, 5.216, 0.631], [2.163, 9.471, 9.55], [1.986, 1.987, 8.131], [2.537, 5.931, 14.222], [9.594, 4.499, 3.861], [7.768, 9.412, 9.09], [7.087, 9.454, 2.9], [4.825, 0.148, 14.489], [0.87, 6.07, 3.251], [12.474, 8.742, 14.045], [3.148, 0.109, 11.204], [7.11, 1.026, 10.02], [12.344, 11.525, 11.934], [1.096, 11.423, 1.189]], "Ge": [[6.953, 11.677, 0.004], [12.777, 8.664, 9.848], [11.253, 13.575, 6.203], [11.335, 3.002, 6.534], [4.919, 13.952, 4.956], [14.284, 2.1, 10.467], [14.394, 3.499, 5.003]], "Se": [[2.189, 7.292, 8.513], [7.679, 7.435, 10.526], [13.239, 11.793, 1.024], [10.952, 9.875, 10.823], [4.575, 12.65, 10.982], [8.547, 10.832, 1.558], [8.954, 8.21, 7.417], [0.302, 1.287, 12.603], [0.06, 12.152, 4.946], [3.847, 8.722, 12.527], [12.685, 7.91, 1.738], [12.28, 4.584, 13.814], [7.482, 10.733, 4.916], [7.09, 7.456, 0.233], [7.164, 14.013, 14.233], [10.931, 2.521, 4.242], [7.371, 10.829, 12.363], [7.077, 13.948, 3.986], [4.564, 1.536, 12.566], [4.6, 5.207, 13.202], [12.594, 6.375, 10.347], [1.348, 5.827, 12.167], [14.492, 7.528, 4.982], [9.98, 4.772, 7.344], [4.512, 5.625, 2.419], [13.603, 1.433, 1.594], [9.152, 1.567, 1.382], [4.079, 1.621, 5.159], [9.718, 12.212, 7.444], [0.395, 0.36, 8.994], [8.225, 3.053, 10.705], [11.152, 9.642, 4.195], [6.042, 5.607, 8.114], [5.462, 9.076, 8.382], [4.726, 11.288, 0.78], [12.591, 13.177, 10.178], [12.791, 8.61, 7.509], [11.03, 13.736, 3.861], [3.235, 12.922, 3.617], [8.768, 13.931, 10.505], [8.601, 7.639, 3.377], [4.008, 1.139, 9.202], [1.296, 3.707, 9.692], [13.379, 4.107, 7.044], [4.37, 4.854, 6.629], [1.196, 9.065, 0.936], [13.183, 12.259, 6.821], [13.36, 4.758, 3.233], [11.358, 14.482, 13.626], [9.646, 4.175, 1.485], [10.247, 7.93, 13.644], [3.866, 8.935, 4.688], [7.393, 3.615, 4.505], [0.126, 9.66, 10.908], [4.953, 2.114, 1.368], [4.894, 12.835, 7.055], [7.217, 1.388, 7.551], [1.326, 12.222, 13.409], [10.43, 12.375, 13.233], [11.174, 0.909, 7.655], [14.476, 1.136, 5.134], [1.671, 10.744, 7.566], [11.968, 2.73, 10.387], [1.152, 0.42, 1.392], [1.84, 3.997, 0.891], [2.009, 4.383, 4.618]], "Sn": [[3.826, 8.415, 1.001], [6.464, 8.458, 12.524], [7.816, 3.73, 8.237], [13.479, 6.613, 12.746], [14.259, 3.116, 14.291], [5.328, 10.446, 6.232], [10.754, 9.99, 6.724], [10.304, 6.818, 1.44], [7.078, 1.629, 2.746], [2.089, 0.677, 3.789], [11.025, 0.448, 11.122], [12.55, 11.677, 3.495], [1.864, 8.542, 6.288], [5.941, 6.119, 4.844], [3.646, 11.303, 12.923]]}}, "run_times": ["melt and quench on a learned NEP in LAMMPS, and an anneal on PET-MAD-S 1.6, 6 runs (98 to 102 atoms): 732 to 770 s each on 4 vCPUs (Intel Xeon).", "r²SCAN+rVV10 relaxation in VASP, 6 runs (98 to 102 atoms): 496 to 1,951 s each on 16 vCPUs (AMD EPYC, Intel Xeon).", "r²SCAN response to a field in VASP, 4 runs (98 to 102 atoms): 1,419 to 1,893 s each on 16 vCPUs (AMD EPYC, Intel Xeon).", "r²SCAN+rVV10 force constants in VASP, 4 runs (98 to 102 atoms): 407 to 621 s each on 16 vCPUs (AMD EPYC, Intel Xeon).", "r²SCAN+rVV10 elastic constants in VASP, 6 runs (98 to 102 atoms): 607 to 1,223 s each on 16 vCPUs (AMD EPYC, Intel Xeon).", "HSE06 levels in VASP, 4 runs (98 to 102 atoms): 157 to 455 s each on 16 vCPUs (AMD EPYC, Intel Xeon).", "r²SCAN optical spectrum in VASP, 4 runs (98 to 102 atoms): 497 to 1,010 s each on 16 vCPUs (AMD EPYC)."]}